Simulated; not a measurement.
{"formula": "Rb2MnSnSe4", "space_group": "Fddd", "property": "Mössbauer parameters", "of": {"nucleus": "119Sn"}, "method": {"name": "r²SCAN+rVV10", "program": "dft", "known_error": "In our tests its isomer shifts missed 27 measured ones by 0.12 mm/s on average, and its splittings were typically a quarter off, and too large for tin(II)."}, "notes": ["The parameters are for atoms at rest. Velocities are for the γ ray of 23.87 keV. The splitting has the sign of eQVzz, for the excited level's tabulated quadrupole moment Q of −132 mb (Stone, IAEA, INDC(NDS)-0833, 2021).", "The hyperfine field rests on the calculated magnetic order, leaves out its orbital and dipolar parts, and isn't given as a value. At Sb in Pd₂MnSb it was 15% too large (Phys. Rev. C 13, OSTI 7362589).", "The isomer shift is against CaSnO₃ or SnO₂, from the density at the nucleus by a straight line that is fitted to the measured shifts of 27 sites. How well it ranks similar crystals hasn't been tested.", "Spin–orbit coupling is left out, which can move the gradients at and beside Sn. In our tests it moved some heavy elements' by next to nothing, and Bi's in Bi₂Se₃ by over half.", "The gradients are those of the magnetic state, whose order, uneven filling of the orbitals or slight distortion can give a site a gradient or an asymmetry that the structure's symmetry forbids.", "The remaining notes are on the crystal's structure and ground state.", "Without a U, the gap in r²SCAN+rVV10 of a compound with moments on an open d shell can be several times too narrow.", "r²SCAN+rVV10 can choose the wrong magnetic order, or give one to a crystal that really has none."], "structure": {"origin_choice": 2, "cell": {"a": 6.283, "b": 14.004, "c": 23.646}, "sites": [["Rb", "16g", 0.125, 0.125, 0.4424], ["Mn", "8a", 0.125, 0.125, 0.125], ["Sn", "8b", 0.125, 0.125, 0.625], ["Se", "32h", 0.1197, 0.2732, 0.9348]], "relaxed_in": "r²SCAN+rVV10", "starting_structure": "a calculated one, made by putting other elements into a structure from the Materials Project or the Crystallography Open Database and relaxing it with the learned potential PET-OMat"}, "values": {"sites": {"Sn": {"isomer_shift_mm_per_s": 1.47, "quadrupole_splitting_mm_per_s": -0.15, "Vzz_1e21_V_per_m2": 1.73, "asymmetry": 0.48, "Vzz_axis": "along c", "contact_hyperfine_field_T": null}}}, "ground_state": {"method": "r²SCAN+rVV10", "program": "dft", "energy_above_hull_meV_per_atom": 27, "magnetic_order": "antiferromagnetic"}, "notes_on_the_results": {"notes": ["At Sn the calculation gives a contact hyperfine field of size 0.8 T.", "By Löwdin's projections, Sn's valence shell holds 1.23 s and 2.23 p electrons, of which the p orbital along the axis of Vzz holds 0.73 electrons, and the two across it 0.75 each on average. These counts move charge from anions to cations, so they compare only between sites with like neighbours, and to about 0.03 electron. In our tests an imbalance of under 0.2 electron followed the gradient poorly. In a few test crystals an s electron was worth about +3.6 mm/s of shift, and a p electron −0.4."]}, "run_times": {"this_property": ["r²SCAN+rVV10 single point with electric field gradients (32 atoms, 48 k-points, spin-polarised): 1.7 min on 16 vCPUs (Intel Xeon).", "r²SCAN+rVV10 single point (32 atoms, 48 k-points, spin-polarised): 3.4 min on 16 vCPUs (Intel Xeon).", "Together these used 81 vCPU-minutes."]}}